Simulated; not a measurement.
{"material": "amorphous Ti₀.₈Ca₀.₂O₁.₈ on GaN", "family": "amorphous insulators on GaN and silicon carbide", "design": {"channel": "GaN", "host": "Ti", "guest": "Ca", "share": 0.2, "nitrogen": 0}, "what": "band alignment of amorphous Ti₀.₈Ca₀.₂O₁.₈ on GaN(0001)", "method": "The line-up is the mean of 10 stacks in r²SCAN, and the insulator's edges are the median of 6 vibrating cells in dielectric-dependent PBE0. All were quenched with the learned potential PET-MAD. The channel's edges are HSE06's, with spin–orbit coupling. The code is our DFT code, but for the channel's lattice and spin–orbit shift and the permittivity, which are VASP's. The interfaces are abrupt, with no interlayer. A stack has a gap if r²SCAN gives it over 0.3 eV at its one k-point. The others are averaged in, and the barriers are unsound if they are the majority. VASP is version 6.6.1, in our patched build r9 for the channel, and our patched build r10 for the permittivity. Stacks and cells of the glass are tested by their structures, with limits of our own, and those that fail are left out of the means. A stack fails if no chain of bonds leads through its insulator, if it holds a molecule of N₂, or if it partly crystallised. A cell of the glass fails for either of the last two reasons, and also counts as partly crystallised if neighbouring cations' bond-order vectors q₆ overlap by over 0.5 on average. One with a bond between two anions is also run in r²SCAN on 2×2×2 k-points, and fails unless it has a gap of at least 0.5 eV there. Any that fail several tests are counted under only one. The method's own check against measurements was made without these tests. In 6 of the 6 cells of the glass that count, the conduction edge passes over a different number of empty levels in the snapshot than at rest, so its shift with the vibrations is partly a change of level. PET-MAD gives forces in two ways, as the gradient of its energy and by a quicker direct prediction, which needn't agree with it. The glass alone was quenched with the gradient. The stacks, and the glasses in the method's own check against measurements, were quenched with the direct forces. On average, the middles of the stacks' films are 93% as dense as the glass. The optical permittivity is from r²SCAN in VASP.", "check_against_measurements": {"summary": "Barriers for holes were compared with 18 photoemission values from three groups, mostly of simple oxides on GaN. A change of insulator within one group's values was 0.63 eV off, against 1.03 eV for predicting no change, but among the metal oxides alone it was hardly better than predicting no change. Barriers for electrons failed the same check (1.6 eV off, no better than no change), and oxynitrides, the interface's own dipole and the other properties are unchecked.", "properties": {"barrier for holes": {"bar": "missed, with an error in a change of 0.63 eV, where 0.5 was allowed and predicting no change gives 1.03", "least_change_taken_as_resolved": "0.65 eV"}}, "failed": {"barrier for electrons": "an error in a change of 1.63 eV, against a bar of 0.50 and 1.60 for predicting no change"}}, "known_limit": "Against 12 measured cases on GaN and SiC, ten of this method's conduction edges were within about 0.8 eV, as often high as low. MgO's was about 3 eV too low, and that of an oxide of Al and Ti 1.5 eV too high. So a change in the barrier for electrons between insulators was no better than predicting none.", "caveats": ["By our own rule, a cell is partly crystallised if its cations' strongest Bragg peak is over half a perfect crystal's. Glassy ones have 0.15 to 0.4 of it, and some lie between.", "The hybrid's gaps of these glasses can miss those of real films by about 2 eV either way. Silica's is 9.9 eV against a measured 8.9 (Afanas'ev and Stesmans, 2000), and MgO's barriers on GaN are 2.3 eV for holes and 0.1 for electrons, against a measured 1.2 and 2.8 (Supardan and colleagues, 2019)."], "against_photoemission": "This very pair wasn't compared. In the check's TiO₂ on GaN, the insulator's conduction edge over the channel's valence edge is 0.53 eV above one group's measured value, and the barrier for holes is 0.34 eV above one group's measured value. This design may miss by another amount.", "percent_of_stacks_with_a_gap": 100.0, "channel_gap_ev": 3.154, "values": {"electron_barrier_ev": 0.708, "hole_barrier_ev": 0.959, "insulator_gap_ev": 4.82, "density_g_cm3": 3.295, "optical_permittivity": 4.265}, "standard_errors_of_sampling": {"electron_barrier_ev": 0.073, "hole_barrier_ev": 0.085, "insulator_gap_ev": 0.054, "density_g_cm3": 0.021, "optical_permittivity": 0.048}, "tests_of_the_structures": {"stacks": {"calculated": 10, "passed": 10}, "cells_of_the_glass": {"calculated": 6, "passed": 6}}, "definitions": "The barrier for holes is the channel's valence edge less the insulator's, and that for electrons is the insulator's conduction edge less the channel's. By our own rule, the glass's valence edge passes over one filled level for every 20 anions, which in oxides usually puts it 0.2 to 0.7 eV under the highest, and with nitrogen can put it further. Its conduction edge passes over up to as many empty levels that are spread over fewer than ten atoms.", "run_times": ["r²SCAN and HSE06 on the channel's crystal in our DFT code (4 atoms): 11 s on 16 vCPUs (Intel Xeon).", "melt and quench of the insulator on the channel with PET-MAD, 10 runs (289 atoms): 631 to 1,719 s each on 16 vCPUs (AMD EPYC, Intel Xeon).", "r²SCAN relaxation of the stack in our DFT code, 10 runs (379 atoms): 411 to 1,084 s each on 16 vCPUs (Intel Xeon).", "melt, quench and vibrations of the glass with PET-MAD, on its energy's gradient, 6 runs (112 atoms): 3,859 to 4,606 s each on 4 vCPUs (AMD EPYC).", "r²SCAN relaxation of the glass in our DFT code, 6 runs (112 atoms): 233 to 570 s each on 16 vCPUs (AMD EPYC, Intel Xeon).", "levels of the glass in our DFT code, once with HSE06 and twice with dielectric-dependent PBE0, 6 runs (112 atoms): 355 to 627 s each on 16 vCPUs (AMD EPYC, Intel Xeon)."]}